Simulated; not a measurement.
{"material": "amorphous SiO₂/largely crystalline HfO₂ with an oxide layer of 75% Tc and 25% Ba", "family": "dipole layers between amorphous silica and largely crystalline hafnia", "design": {"dopant": "Tc", "codopant": "Ba", "share": 25}, "added_cations_1e14_per_cm2": {"Ba": 1.81, "Tc": 5.44}, "method": "Learned potentials made this structure. NEP89 quenched the two films, and PET-MAD relaxed them, and then, with every mass set to 25 u, melted the middle of the stack at 5000 K, held it at 3200 K for 4.5 ps, cooled it to 1400 K in 9 ps and then to 100 K, and relaxed it. r²SCAN at 500 eV (PAW, Γ point, dipole correction) then relaxed it for up to 12 steps, towards 0.12 eV/Å. Atoms tagged 0 stayed where the potentials put them, and those tagged 2 moved as one body. The undoped stacks' and crystalline oxides' values were calculated beforehand in the DFT code, with the same PAW files. A threshold shift is the vacuum step of a blank, which is the same stack with a layer of HfO₂, less this stack's. In trials with Tc alone, no chain of bonds joined the silica to the hafnia in 8 of 11 cells. The shift of such a cell is that of two separate faces with the oxide between them, and not of a bonded gate stack.", "check_against_measurements": "This method missed its check: for six elements, differences between mean shifts were 0.32 V off, where 0.25 was allowed and predicting no change gives 0.44. That supports a large change's direction, and not its size. The other quantities are unchecked. No measured shift was compared for Ba. No measured shift was compared for Tc.", "limits": "There is no silicon channel, gate metal or fixed charge, and the layer was put at the interface by hand. The potentials have no explicit long-range electrostatics. PET-MAD's energies favour large dipoles more than r²SCAN's do, so it probably exaggerates differences between layers. The slab's free faces can set its gap. The melt's height is fixed by an assumed volume for each oxide, which the added thickness mostly repeats.", "note": "This is one small glass. Its step scatters from glass to glass by 0.6 to 1.2 V, depending on the layer, so only the mean of many is a prediction. A state's shares are as the DFT code divides it among the atoms, and another division would give other shares.", "zero_of_the_shifts": "The blank only adds HfO₂ to HfO₂, which should shift nothing, yet its vacuum step lies 0.26 ± 0.05 V from that of the stack with no layer, for an unknown cause. So the zero of these shifts is unsure by about that much, and those from the blank were mostly more negative than the measured ones.", "left_out_of_the_mean_because": "the gap was under 0.2 eV", "r2SCAN": {"vacuum_step_hafnia_less_silica_eV": -1.473, "slab_gap_eV": 0.051, "highest_filled_state_shares": {"Si": 0.04, "O": 0.95, "Hf": 0.0, "Tc": 0.0, "Ba": 0.01}, "lowest_empty_state_shares": {"Si": 0.01, "O": 0.49, "Hf": 0.02, "Tc": 0.49, "Ba": 0.0}, "threshold_shift_V": 0.206, "largest_force_left_eV_per_angstrom": 0.109, "dopants": {"Ba": {"effective_coordination_number": 5.19, "oxygen_bond_angstrom": 2.644, "share_of_its_oxygens_on_Si": 0.31, "share_of_its_oxygens_on_Hf": 0.54}, "Tc": {"effective_coordination_number": 4.08, "oxygen_bond_angstrom": 1.735, "share_of_its_oxygens_on_Si": 0.19, "share_of_its_oxygens_on_Hf": 0.38}}, "Si_O_Si_bridges": 43, "oxygens_on_one_Si": 10, "O_O_bonds": 0}, "structure_from_the_learned_potentials": {"cell_angstrom": [10.5, 10.5, 32.0], "elements": "Si O Si O O O O O O Si O O Si O O O Si O O O Si O O O Si O O O O O Si O Si Si Si Si Si Si O O O O O Si Si O O O Si O O Si O Si Si O O Si O Si O O O O Si O O O O O Si O O O O Hf O O O O Hf O O Hf O Hf Hf O O O O O Hf O Hf O Hf O Hf Hf Hf O Hf O Hf O Hf O Hf O O Hf O O Hf O Hf O O O O O O Hf Hf Hf Hf O O O O Hf O O O O O O O O O Hf O O O O O O O O O O Tc O O Tc O O O Ba Tc O Tc O O O Ba O O Tc O O Tc O O", "tags": "1101011001111011100000001111101011110001110010010010100110011011100100011222211212221212111121121112121222112221121122111211122112222222111122121111111111111111111111111111111", "positions_angstrom": [[9.189, 0.007, 15.064], [7.708, 0.654, 14.696], [9.562, 9.841, 6.643], [2.718, 5.745, 12.304], [8.583, 8.67, 6.035], [9.948, 0.993, 16.078], [7.479, 4.477, 18.116], [3.155, 3.699, 8.199], [9.185, 4.072, 5.939], [9.715, 5.905, 10.245], [2.823, 0.365, 10.15], [2.5, 8.094, 10.465], [8.458, 7.816, 9.492], [2.905, 9.26, 7.931], [4.832, 9.16, 9.903], [3.325, 5.621, 9.998], [3.304, 9.324, 9.572], [1.441, 1.63, 7.634], [7.373, 2.01, 6.118], [2.531, 6.176, 7.648], [7.741, 3.559, 6.57], [5.068, 5.57, 7.928], [2.299, 7.861, 5.708], [6.284, 1.317, 8.39], [2.963, 1.324, 11.459], [4.574, 1.364, 11.883], [9.646, 6.795, 8.845], [6.527, 2.975, 15.524], [0.897, 2.748, 9.773], [8.574, 0.166, 7.66], [3.055, 3.192, 15.525], [7.752, 3.458, 8.225], [3.213, 4.209, 12.554], [7.202, 2.382, 9.288], [7.408, 2.23, 14.427], [9.922, 2.758, 10.472], [7.122, 0.737, 7.133], [2.515, 6.272, 6.031], [0.587, 4.054, 7.654], [2.843, 3.909, 14.106], [6.209, 2.902, 10.45], [9.467, 4.315, 10.478], [2.121, 0.061, 5.73], [1.067, 1.28, 6.065], [5.584, 2.677, 11.92], [4.037, 5.784, 5.554], [10.129, 0.573, 5.731], [0.716, 6.174, 10.818], [3.575, 5.255, 8.483], [0.416, 9.106, 7.155], [2.651, 2.964, 11.608], [7.108, 8.424, 6.734], [6.778, 2.268, 12.931], [5.492, 5.781, 6.368], [1.964, 9.177, 6.605], [8.551, 9.191, 10.25], [4.739, 9.819, 16.482], [1.657, 3.068, 8.37], [7.347, 8.009, 8.294], [0.45, 1.152, 12.989], [4.835, 4.02, 12.408], [6.373, 9.893, 6.575], [10.176, 2.025, 11.892], [10.031, 10.484, 13.635], [2.292, 6.531, 10.887], [0.985, 2.749, 5.356], [1.237, 5.369, 5.483], [8.615, 1.91, 9.956], [6.233, 7.219, 6.102], [6.572, 4.59, 6.042], [0.334, 4.105, 6.053], [4.046, 9.643, 13.863], [6.456, 9.393, 22.235], [2.317, 8.245, 24.823], [0.554, 3.311, 26.638], [4.066, 7.131, 25.11], [5.811, 5.725, 24.624], [9.014, 2.174, 20.135], [5.375, 5.936, 18.203], [7.57, 0.504, 26.575], [5.95, 7.54, 22.147], [4.062, 3.315, 26.637], [0.56, 0.502, 26.581], [4.059, 1.88, 25.112], [4.831, 8.097, 20.273], [0.566, 7.128, 25.117], [5.661, 0.62, 22.559], [7.557, 3.314, 26.634], [2.168, 6.785, 16.129], [4.142, 7.078, 22.965], [6.557, 5.985, 15.545], [2.343, 2.059, 20.819], [9.308, 4.464, 26.212], [7.382, 1.665, 22.922], [2.995, 9.119, 20.356], [2.304, 0.468, 24.627], [9.426, 5.818, 22.327], [0.956, 4.829, 21.636], [7.267, 6.327, 19.035], [2.308, 4.463, 26.212], [9.164, 2.026, 22.139], [5.809, 2.996, 24.817], [2.064, 3.879, 20.293], [4.058, 5.755, 26.578], [0.556, 1.878, 25.11], [4.072, 8.563, 26.638], [5.972, 4.527, 16.645], [0.499, 1.743, 22.941], [5.811, 4.465, 26.206], [7.565, 8.564, 26.636], [5.816, 8.248, 24.815], [9.191, 3.804, 19.096], [8.847, 5.523, 20.117], [9.309, 5.724, 24.631], [2.269, 0.849, 22.402], [10.113, 7.675, 20.933], [9.319, 9.716, 26.208], [9.319, 8.246, 24.823], [7.662, 8.228, 20.048], [0.244, 4.729, 15.129], [5.642, 1.576, 20.616], [0.57, 8.561, 26.644], [7.716, 7.386, 17.322], [2.323, 6.14, 22.49], [4.27, 6.234, 19.862], [7.561, 1.88, 25.106], [5.818, 9.713, 26.207], [9.775, 9.552, 18.879], [4.072, 4.053, 16.403], [5.813, 0.471, 24.624], [7.557, 5.756, 26.584], [7.565, 7.131, 25.111], [4.062, 0.504, 26.58], [2.307, 2.992, 24.826], [9.314, 0.471, 24.62], [2.302, 5.72, 24.628], [7.74, 6.879, 22.844], [2.542, 5.609, 18.674], [4.024, 1.767, 23.044], [3.625, 0.316, 18.977], [0.56, 5.753, 26.589], [2.317, 9.714, 26.212], [9.574, 3.293, 17.049], [9.308, 2.998, 24.818], [8.942, 6.59, 14.66], [5.787, 1.683, 17.89], [1.686, 2.908, 16.375], [0.027, 6.612, 17.811], [2.085, 9.987, 15.836], [0.634, 3.636, 18.984], [1.913, 0.639, 12.518], [3.906, 3.236, 19.032], [7.776, 7.459, 15.477], [8.974, 3.944, 22.312], [6.123, 6.005, 20.715], [1.688, 6.869, 17.725], [0.549, 6.901, 23.057], [8.337, 6.667, 10.776], [6.75, 8.308, 14.423], [6.527, 9.522, 11.622], [4.701, 1.702, 19.169], [9.042, 10.268, 21.521], [3.659, 10.378, 15.325], [3.87, 10.064, 21.869], [2.15, 8.451, 18.359], [8.843, 3.029, 14.43], [0.902, 0.972, 18.164], [0.784, 2.234, 14.167], [8.927, 9.03, 15.654], [10.376, 3.15, 15.482], [3.76, 1.698, 15.218], [1.402, 10.047, 21.052], [9.205, 9.0, 20.382], [2.47, 7.254, 20.795], [3.56, 4.93, 21.236]]}, "structure_after_r2SCAN": {"cell_angstrom": [10.5, 10.5, 32.0], "elements": "Si O Si O O O O O O Si O O Si O O O Si O O O Si O O O Si O O O O O Si O Si Si Si Si Si Si O O O O O Si Si O O O Si O O Si O Si Si O O Si O Si O O O O Si O O O O O Si O O O O Hf O O O O Hf O O Hf O Hf Hf O O O O O Hf O Hf O Hf O Hf Hf Hf O Hf O Hf O Hf O Hf O O Hf O O Hf O Hf O O O O O O Hf Hf Hf Hf O O O O Hf O O O O O O O O O Hf O O O O O O O O O O Tc O O Tc O O O Ba Tc O Tc O O O Ba O O Tc O O Tc O O", "tags": "1101011001111011100000001111101011110001110010010010100110011011100100011222211212221212111121121112121222112221121122111211122112222222111122121111111111111111111111111111111", "positions_angstrom": [[9.312, 0.363, 15.186], [7.838, 1.027, 14.853], [9.562, 9.841, 6.643], [2.752, 5.868, 12.285], [8.583, 8.67, 6.035], [10.112, 1.39, 16.129], [7.599, 4.841, 18.12], [3.155, 3.699, 8.199], [9.185, 4.072, 5.939], [9.744, 5.915, 10.199], [2.896, 0.435, 10.177], [2.506, 8.16, 10.45], [8.512, 7.809, 9.432], [2.905, 9.26, 7.931], [4.85, 9.2, 9.874], [3.333, 5.657, 9.992], [3.319, 9.374, 9.56], [1.441, 1.63, 7.634], [7.373, 2.01, 6.118], [2.531, 6.176, 7.648], [7.741, 3.559, 6.57], [5.068, 5.57, 7.928], [2.299, 7.861, 5.708], [6.284, 1.317, 8.39], [3.038, 1.432, 11.458], [4.64, 1.49, 11.93], [9.674, 6.773, 8.782], [6.704, 3.419, 15.523], [0.918, 2.743, 9.783], [8.574, 0.166, 7.66], [3.23, 3.454, 15.524], [7.752, 3.458, 8.225], [3.293, 4.344, 12.495], [7.224, 2.378, 9.277], [7.521, 2.566, 14.456], [9.936, 2.775, 10.46], [7.122, 0.737, 7.133], [2.515, 6.272, 6.031], [0.587, 4.054, 7.654], [3.008, 4.067, 14.068], [6.273, 2.924, 10.452], [9.488, 4.33, 10.446], [2.121, 0.061, 5.73], [1.067, 1.28, 6.065], [5.654, 2.801, 11.928], [4.037, 5.784, 5.554], [10.129, 0.573, 5.731], [0.736, 6.204, 10.781], [3.575, 5.255, 8.483], [0.416, 9.106, 7.155], [2.72, 3.08, 11.582], [7.108, 8.424, 6.734], [6.838, 2.492, 12.99], [5.492, 5.781, 6.368], [1.964, 9.177, 6.605], [8.672, 9.194, 10.162], [4.97, 10.042, 16.504], [1.657, 3.068, 8.37], [7.347, 8.009, 8.294], [0.541, 1.337, 13.022], [4.912, 4.18, 12.312], [6.373, 9.893, 6.575], [10.181, 2.089, 11.904], [10.137, 10.719, 13.767], [2.303, 6.598, 10.856], [0.985, 2.749, 5.356], [1.237, 5.369, 5.483], [8.639, 1.904, 9.948], [6.233, 7.219, 6.102], [6.572, 4.59, 6.042], [0.334, 4.105, 6.053], [4.198, 9.896, 13.904], [6.59, 9.792, 22.232], [2.442, 8.638, 24.8], [0.679, 3.705, 26.615], [4.191, 7.524, 25.086], [5.936, 6.118, 24.601], [9.22, 2.564, 20.12], [5.51, 6.309, 18.217], [7.695, 0.898, 26.552], [6.078, 7.941, 22.173], [4.187, 3.709, 26.613], [0.685, 0.896, 26.557], [4.184, 2.274, 25.088], [4.982, 8.476, 20.294], [0.691, 7.522, 25.093], [5.796, 1.02, 22.551], [7.683, 3.708, 26.611], [2.382, 7.125, 16.098], [4.251, 7.466, 22.939], [6.683, 6.417, 15.547], [2.429, 2.426, 20.776], [9.433, 4.857, 26.188], [7.508, 2.067, 22.897], [3.139, 9.483, 20.369], [2.429, 0.861, 24.603], [9.554, 6.208, 22.335], [1.086, 5.175, 21.641], [7.402, 6.697, 19.068], [2.433, 4.856, 26.188], [9.301, 2.426, 22.14], [5.935, 3.389, 24.793], [2.186, 4.256, 20.29], [4.183, 6.148, 26.554], [0.681, 2.271, 25.086], [4.197, 8.957, 26.615], [6.099, 4.945, 16.653], [0.639, 2.144, 22.922], [5.936, 4.858, 26.182], [7.69, 8.957, 26.612], [5.941, 8.641, 24.791], [9.34, 4.196, 19.074], [9.01, 5.924, 20.084], [9.434, 6.117, 24.607], [2.392, 1.23, 22.39], [10.24, 8.07, 20.919], [9.444, 10.11, 26.184], [9.444, 8.639, 24.799], [7.778, 8.631, 20.035], [0.457, 5.016, 15.031], [5.828, 1.91, 20.549], [0.696, 8.954, 26.62], [7.874, 7.737, 17.37], [2.453, 6.493, 22.489], [4.424, 6.607, 19.894], [7.686, 2.273, 25.082], [5.944, 10.106, 26.183], [9.92, 9.929, 18.869], [4.213, 4.369, 16.391], [5.938, 0.865, 24.601], [7.682, 6.15, 26.56], [7.691, 7.524, 25.087], [4.187, 0.898, 26.556], [2.432, 3.385, 24.803], [9.439, 0.864, 24.596], [2.427, 6.113, 24.605], [7.888, 7.29, 22.826], [2.718, 5.966, 18.645], [4.144, 2.167, 23.005], [3.776, 0.655, 18.952], [0.685, 6.146, 26.565], [2.442, 10.107, 26.188], [9.748, 3.719, 17.013], [9.433, 3.392, 24.794], [9.156, 6.996, 14.775], [5.95, 1.984, 17.832], [1.834, 3.173, 16.328], [0.228, 6.962, 17.762], [2.302, 10.289, 15.922], [0.788, 4.065, 18.935], [1.989, 0.793, 12.549], [4.073, 3.538, 19.01], [7.939, 7.85, 15.53], [9.084, 4.338, 22.279], [6.259, 6.386, 20.743], [1.885, 7.218, 17.686], [0.692, 7.283, 23.026], [8.383, 6.693, 10.734], [7.006, 8.709, 14.394], [6.61, 9.562, 11.478], [4.876, 2.018, 19.114], [9.181, 10.661, 21.495], [3.871, 10.636, 15.378], [4.0, 10.456, 21.862], [2.356, 8.78, 18.342], [8.986, 3.341, 14.409], [1.044, 1.385, 18.261], [0.889, 2.509, 14.106], [9.045, 9.415, 15.844], [10.519, 3.465, 15.437], [3.986, 1.956, 15.308], [1.542, 10.418, 21.027], [9.327, 9.385, 20.362], [2.614, 7.611, 20.777], [3.694, 5.277, 21.216]]}, "run_times": ["melt and quench of 2 cells with the learned potential PET-MAD, 64 runs (175 atoms): 2,248 to 10,662 s each on 4 vCPUs (AMD EPYC, Intel Xeon).", "r²SCAN relaxation, 127 runs (175 atoms): 218 to 2,602 s each on 16 vCPUs (AMD EPYC, Intel Xeon).", "HSE06 single point, 2 runs (175 atoms): 895 to 1,028 s each on 16 vCPUs (AMD EPYC)."]}